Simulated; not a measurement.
{"formula": "NbCo9Al2", "space_group": "P4/mmm", "property": "magnetic ground state among collinear orders", "method": {"name": "r²SCAN", "program": "dft", "known_error": "On metals of V to Ni other than oxides and halides in our tests, it told rightly whether a magnet has a net moment or is an antiferromagnet in 82 of 96, made strong magnets' net moments 14% too large on average, and gave moments to 13 of 22 that have no magnetic order. Its competing phases and elements may have used any of our builds. Put on one zero, their energies agreed within 0.13 meV per atom in nine of ten, but about one magnetic run in fifty ended in another state."}, "notes": ["The moments are spins alone, and a site's is that within a sphere whose radius is about 0.4 of its atom's shortest bond.", "A label such as Co1 counts that element's sites, in the structure's order.", "Moments that are too large can reverse the polarisation's sign, as they do in iron.", "r²SCAN puts the magnetic metals Cr, Fe and Co too low in energy beside many of their compounds, so one that has been made can seem unstable, most of all where that element is among its competing phases.", "In our tests r²SCAN made most magnetic metals' net moments too large, a few by over half. A weak moment can be several times too large, and even a large one may not be real."], "caution": "Some of these results are doubtful; see the notes after them.", "values": {"magnetic_order": "ferromagnetic", "kind_of_order_is_decided_in_this_method": true, "net_moment_μB_per_formula_unit": 13.89, "magnetisation_T": 1.14, "site_moments_μB": {"Nb": -0.2, "Co1": 1.88, "Co2": 1.52, "Co3": 2.11, "Co4": 1.53, "Al": -0.05}, "spin_polarisation_at_fermi_level_percent": -8, "list_of_orders": [{"order": "parallel spins", "energy_meV_per_magnetic_atom": 0}, {"order": "spins opposed in none of the Co3–Co4 pairs at 2.45 Å, none of the Co2–Co3 pairs at 2.46 Å and half of the Co1–Co4 pairs at 2.54 Å", "energy_meV_per_magnetic_atom": 15.8}, {"order": "spins opposed in none of the Co3–Co4 pairs at 2.45 Å, none of the Co2–Co3 pairs at 2.46 Å and all of the Co1–Co4 pairs at 2.54 Å", "energy_meV_per_magnetic_atom": 58}, {"order": "spins opposed in all of the Co3–Co4 pairs at 2.45 Å, none of the Co2–Co3 pairs at 2.46 Å and none of the Co1–Co4 pairs at 2.54 Å", "energy_meV_per_magnetic_atom": 140}]}, "structure": {"cell": {"a": 4.011, "c": 8.791}, "sites": [["Nb", "1a", 0, 0, 0], ["Co", "1c", 0.5, 0.5, 0], ["Co", "2e", 0, 0.5, 0.5], ["Co", "2h", 0.5, 0.5, 0.338], ["Co", "4i", 0, 0.5, 0.178], ["Al", "2g", 0, 0, 0.3402]], "relaxed_in": "r²SCAN", "starting_structure": "a guess, made by putting other elements into another crystal's structure, and relaxing or resizing it with learned potentials"}, "ground_state": {"method": "r²SCAN", "program": "dft", "energy_above_hull_meV_per_atom": 89}, "notes_on_the_results": {"notes": ["By their coarse meshes of k-points, the list's energies can be several meV off.", "The polarisation is averaged over about 0.1 eV, and is negative since it favours the minority spin.", "The crystal's relaxation moved far from the starting structure.", "This is the lowest state found from 27 collinear starts. The list's distances and energies, per Co, are from rougher runs with fewer k-points, on the structure relaxed from parallel spins. With the two compared states relaxed and with the full k-points, the best other state lies 10.9 meV per Co higher. The best other state turns over less often than the simplest orders do, as with two layers up and two down, or unevenly, as with one spin in four. Against parallel spins, the lowest of the simplest lies at +58 meV per Co in the rougher runs. The list leaves out further states, from +70 up."]}}